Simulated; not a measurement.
{"molecule": "TeEtF", "what": "The cross section and rate for the ionisation of ethylfluorotellurium by electrons, with its polarisability, in the gas", "formula": "C2H5FTe", "ligands": {"Et": "ethyl"}, "about": "Each species is calculated as one molecule in vacuum, in its lowest form found. Molecules are chosen to fill series, and some have never been made.", "series": ["The ions of MEtF, in the gas", "The ions of TeFX, in the gas", "The ions of TeEtX, in the gas", "The ions of TeEt₂₋ₙFₙ, in the gas"], "method": {"structure": "The lowest form found of the neutral, a singlet, from starts that the learned potential OrbMol-v2 proposed. It was relaxed in ωB97X-D3(BJ), in PySCF.", "cross_section": "The binary-encounter-Bethe (BEB) model of Kim and Rudd (Phys. Rev. A 50, 3954), a formula with no fitted constant, on the binding and kinetic energies of Hartree–Fock orbitals from PySCF 2.15.1. Those are in def2-TZVP. The level with the largest share (93%) of the orbital that ωB97X-D3(BJ)'s ion lacks is moved to ωB97M-V's vertical ionisation energy, as is any that lies above that, and the others keep Hartree–Fock's energies, which are often too deep. The rates depend strongly on those levels, so they're rougher than the peak. It's the total over all the ions that a collision gives, but leaves out excitation followed by autoionisation. Orbitals of like energies are listed together. Atoms beyond Ne have that basis uncontracted, and SBKJC core potentials, after Huo and Kim (Chem. Phys. Lett. 319, 576). Ionisation from those cores is left out.", "on_G₀W₀'s_levels": "The same sum, on ωB97X-D3(BJ)'s orbitals in that basis, with their binding energies from PySCF's G₀W₀ (density-fitted, by analytic continuation), and with no level moved. Each estimates a band of the photoelectron spectrum, without spin–orbit coupling, though beyond about 20 eV a real band often breaks up into satellites. Levels that DFT puts deeper than 40 eV only keep DFT's energies, and are marked so. A level's make-up is Löwdin's, in the free atoms' orbitals.", "dipole_and_polarisability": "ωB97M-V without its VV10 term, in PySCF, with all electrons in x2c-TZVPPall and diffuse functions. The polarisability is the electronic part alone, from the dipole in small static fields."}, "checks_against_measurements": ["On 13 measured peak cross sections of main-group molecules (etchants, CO2 and halides of Si, Ga, Ge and Sn), BEB on Hartree–Fock's levels is off by a mean of 1.54 Å² (20.6%), and it misses the limits that were set beforehand (20% in values, 50% in their differences, and 85% of those with the right sign). Its mean signed error is -9.8%, and its largest is 3.71 Å². Its differences between related molecules are 38% off, and 10 of the 11 that are clearly not zero have the right sign. On those 13, BEB on G₀W₀'s levels is off by 22.7%, and misses the limits too. On 7 more (alcohols, oxides of nitrogen and C2H2), which are too few to judge, the two are off by 12.5% and 20.6%, or 16.1% and 19.5% with a rough value for SiMe4.", "The rates, and the cross sections away from the peak, aren't checked.", "On 240 measured photoelectron bands up to 20 eV, of 50 small closed-shell molecules with no metal (matched in order), G₀W₀ is off by a mean of 0.24 eV (1.6%) and at most 1.0 eV, which passes the limit of 3% that was set beforehand. On 58 measured first bands of closed shells, many with heavy atoms, G₀W₀ is off by a mean of 0.15 eV (1.3%) and at most 0.5 eV, which passes the limit of 3% that was set beforehand. Radicals' aren't checked.", "On 16 measured polarisabilities (of hydrides, halides, three metallocenes and OsO4), ωB97M-V is off by a mean of 0.31 Å³ (3.6%), which passes the limit of 6% that was set beforehand, as do its trends. It had no case like this one, so this counts as unchecked."], "vertical_ionisation_energy_eV": {"ωB97M-V": 8.39, "PBE0-D3(BJ)": 8.32, "r²SCAN-D4": 8.23, "B2GP-PLYP-D3(BJ)": 8.34, "CCSD(T)": 8.42}, "Hartree–Fock_orbitals_[binding_eV,kinetic_eV,electrons]": [[8.4, 16.7, 2, "moved to the ionisation energy"], [11.2, 25.6, 2], [14.0, 29.3, 2], [14.6, 32.7, 2], [15.6, 38.2, 2], [16.1, 54.7, 2], [17.0, 67.7, 4], [17.4, 37.4, 2], [21.3, 32.9, 2], [24.0, 30.2, 2], [28.5, 33.5, 2], [41.6, 102.8, 2], [306.0, 435.9, 4], [714.3, 1013.4, 2]], "BEB_cross_section_Å²": {"10 eV": 0.472, "12 eV": 1.12, "15 eV": 2.19, "20 eV": 4.4, "30 eV": 7.71, "50 eV": 10.4, "70 eV": 10.9, "100 eV": 10.5, "200 eV": 8.34, "500 eV": 4.9, "1000 eV": 2.97}, "its_peak": {"eV": 72, "Å²": 10.9}, "BEB_rate_coefficient_for_Maxwellian_electrons_m³_per_s": {"kT = 2 eV": {"value": 5.6e-16, "with_the_methods'_highest_and_lowest_ionisation_energies": [5.5e-16, 6.2e-16]}, "kT = 3 eV": {"value": 3.4e-15, "with_the_methods'_highest_and_lowest_ionisation_energies": [3.4e-15, 3.6e-15]}, "kT = 5 eV": {"value": 1.8e-14, "with_the_methods'_highest_and_lowest_ionisation_energies": [1.8e-14, 1.9e-14]}, "kT = 10 eV": {"value": 8.1e-14, "with_the_methods'_highest_and_lowest_ionisation_energies": [8.1e-14, 8.3e-14]}}, "on_G₀W₀'s_levels": {"G₀W₀_levels_[binding_eV,kinetic_eV,electrons,make-up]": [[8.3, 19.8, 2, "90% Te 5p"], [10.9, 30.1, 2, "37% C 2p, 36% Te 5p"], [13.2, 31.4, 2, "50% C 2p, 43% H 1s"], [13.7, 37.7, 2, "56% C 2p, 22% H 1s"], [14.4, 70.8, 4, "77% F 2p"], [14.5, 53.9, 2, "48% F 2p, 26% C 2p"], [15.4, 38.5, 2, "46% C 2p, 26% F 2p"], [16.1, 26.8, 2, "61% C 2p, 28% H 1s"], [19.3, 31.8, 2, "34% Te 5s"], [21.4, 29.0, 2, "27% Te 5s, 26% C 2s"], [24.9, 33.9, 2, "59% C 2s, 26% H 1s"], [35.5, 102.5, 2, "90% F 2s"], [280.0, 435.5, 4, "99% C 1s", "DFT's"], [672.8, 1012.9, 2, "100% F 1s", "DFT's"]], "BEB_cross_section_Å²": {"10 eV": 0.483, "12 eV": 1.14, "15 eV": 2.34, "20 eV": 4.95, "30 eV": 8.67, "50 eV": 11.5, "70 eV": 12.1, "100 eV": 11.7, "200 eV": 9.19, "500 eV": 5.38, "1000 eV": 3.26}, "its_peak": {"eV": 71, "Å²": 12.1}, "BEB_rate_coefficient_for_Maxwellian_electrons_m³_per_s": {"kT = 2 eV": 5.9e-16, "kT = 3 eV": 3.6e-15, "kT = 5 eV": 2e-14, "kT = 10 eV": 9.1e-14}, "agreement": "Its first level, at 8.27 eV, is 1% below ωB97M-V's vertical ionisation energy without its spin–orbit shift. Its peak is 11% above that on Hartree–Fock's levels, and its rate at kT = 3 eV is 8% above theirs."}, "in_ωB97M-V": {"dipole_moment_D": 2.67, "mean_polarisability_Å³": 9.86}, "atoms_in_ωB97X-D3(BJ)_Å": "Te 0.000 0.000 0.000; C -0.324 -0.470 -2.995; C -0.540 0.616 -1.951; H -0.556 -0.093 -3.995; H 0.715 -0.805 -2.992; H -0.958 -1.337 -2.796; H -1.592 0.909 -1.871; H 0.037 1.516 -2.167; F 1.840 -0.270 -0.483", "run_times": ["ωB97X-D3(BJ) relaxations of a neutral species, with its vibrations, and its single points in four functionals and with spin–orbit coupling, and its ions at that structure, its Hartree–Fock orbitals and its dipole in small fields, in PySCF (9 atoms): 501 s on 4 vCPUs (AMD EPYC).", "ωB97X-D3(BJ) single points of a neutral and its cation, with the neutral's Hartree–Fock orbitals and G0W0 levels, in PySCF (9 atoms): 25 s on 4 vCPUs (Intel Xeon)."]}